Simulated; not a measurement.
{"formula": "CeScS3", "space_group": "Pnma", "property": "lattice thermal conductivity", "of": {"temperature_K": 600}, "method": {"name": "the phonons' Boltzmann equation with three-phonon, four-phonon and isotope scattering but none by spins, and wave-like tunnelling between branches, on forces from r²SCAN", "program": "The DFT code, phono3py 4.13 and FourPhonon 1.3, with our own scripts for the force constants", "known_error": "In our test of r²SCAN near 300 K on 7 crystals with such strongly damped phonons, it was typically a factor of 1.4 from the measured value, and mostly too low. None of those was a metal or a magnet, or held hydrogen."}, "notes": ["The crystal is taken as perfectly ordered, and any mixing of its elements on one kind of site, as in a solid solution, would usually lower the conductivity, and greatly if their masses differ widely.", "The conductivity is a mean over directions, for the perfect lattice as it is at 0 K, whether or not that survives to this temperature.", "The force constants were fitted to the forces in 70 randomly displaced supercells, with Born charges found by perturbation theory with PBEsol+U, on the crystal as relaxed in that, with a U of 4 eV on Ce.", "The forces are those of the antiferromagnetic state that was calculated, at 0 K. Heat that the spins carry is left out, and so is their scattering of phonons. That scattering would lower the lattice's part, above all where the spins are disordered. In our test at 300 K, MnF₂, MnO and MnTe, and NiO and Fe₂O₃ with a U, came out at 0.7 to 1.4 times their measured conductivities, but Cr₂O₃ at 3.4 times.", "The strongest bonds set the cubic forces' share, which says little of a loosely held atom.", "The carriers' medians are weighted by the heat that each mode carries, and that of the free path needn't be the product of the other two. These medians follow whichever modes still carry the heat, so more scattering can raise them.", "Branches are counted from the lowest at each wavevector.", "The phonons' mesh has 315 wavevectors, and a listed mode's share of the heat is that of all its equivalent wavevectors together. The modes nearest Γ also stand for the longer waves that the mesh misses, so their shares, and those of the lowest frequencies, depend on the mesh. The four-phonon rates are sampled at random, so the lifetime and share of a mode that is scattered mostly that way can be far off.", "Tunnelling between branches is in the conductivity, and is left out of the shares of the heat and of the medians.", "An element's sites are numbered in the order in which the structure lists them.", "The heat capacity and the diffusivity too are the vibrations' alone.", "Wavevectors q are in the reciprocal axes of the conventional cell.", "The remaining notes are on the crystal's structure and ground state.", "r²SCAN leaves the 4f electron of trivalent Ce at the Fermi level, which can make an insulator a metal. A partly filled 4f shell has several states in r²SCAN, and a calculation can end in one that is up to 0.1 eV per atom above the lowest.", "r²SCAN can choose the wrong magnetic order, or give one to a crystal that really has none."], "caution": "Some of these results are doubtful; see the notes after them.", "values": {"conductivity_W_per_m_K": 1.2, "conductivity_by_axis_W_per_m_K": {"a": 1.3, "b": 1.2, "c": 1.1}, "isotopically_pure_conductivity_W_per_m_K": 1.2, "conductivity_in_100_nm_grains_W_per_m_K": 1.1, "conductivity_by_axis_within_one_100_nm_grain_W_per_m_K": {"a": 1.1, "b": 1.1, "c": 0.93}, "frequency_below_which_heat_is_carried_in_100_nm_grains_cm-1": {"50%": 58, "90%": 242}, "percent_of_heat_by_the_lowest_three_branches_in_100_nm_grains": 47, "lattice_thermal_diffusivity_mm2_per_s": 0.67, "isochoric_heat_capacity_MJ_per_m3_K": 1.8, "heat_carriers": {"median_free_path_nm": 8.9, "median_speed_km_per_s": 2.4, "median_lifetime_ps": 3.7, "percent_of_heat_capacity_that_carries_half_the_heat": 0.75}, "frequency_below_which_heat_is_carried_cm-1": {"50%": 49, "90%": 232}, "percent_of_heat_by_frequency_cm-1": {"0 to 50": 51, "50 to 100": 18, "100 to 150": 10, "150 to 200": 7, "200 to 250": 7, "250 to 300": 4, "over 300": 3}, "percent_of_heat_by_branch": {"1": 18, "2": 19, "3": 17, "4": 6, "5": 2, "6": 1, "7 to 60": 36}, "modes_that_carry_the_most_heat": [{"branch": 3, "at": "q = (1/7, 0, 0)", "equivalent_wavevectors": 2, "frequency_cm-1": 39, "speed_km_per_s": 5.7, "lifetime_ps": 9.8, "percent_of_heat": 4.2}, {"branch": 3, "at": "q = (0, 0, 1/9)", "equivalent_wavevectors": 2, "frequency_cm-1": 28, "speed_km_per_s": 4.7, "lifetime_ps": 15, "percent_of_heat": 3.5}, {"branch": 1, "at": "q = (1/7, 0, 1/9)", "equivalent_wavevectors": 4, "frequency_cm-1": 24, "speed_km_per_s": 2.6, "lifetime_ps": 22, "percent_of_heat": 3.2}, {"branch": 4, "at": "q = (1/7, 1/5, 0)", "equivalent_wavevectors": 4, "frequency_cm-1": 54, "speed_km_per_s": 4.8, "lifetime_ps": 5.7, "percent_of_heat": 3.1}, {"branch": 3, "at": "q = (1/7, 0, 1/9)", "equivalent_wavevectors": 4, "frequency_cm-1": 49, "speed_km_per_s": 5.1, "lifetime_ps": 5.3, "percent_of_heat": 2.9}, {"branch": 2, "at": "q = (1/7, 0, 0)", "equivalent_wavevectors": 2, "frequency_cm-1": 22, "speed_km_per_s": 3.3, "lifetime_ps": 17, "percent_of_heat": 2.5}, {"branch": 3, "at": "q = (0, 1/5, 0)", "equivalent_wavevectors": 2, "frequency_cm-1": 36, "speed_km_per_s": 4.5, "lifetime_ps": 8.3, "percent_of_heat": 2.5}, {"branch": 1, "at": "q = (1/7, 1/5, 1/9)", "equivalent_wavevectors": 8, "frequency_cm-1": 30, "speed_km_per_s": 2.4, "lifetime_ps": 9.0, "percent_of_heat": 2.1}], "heat_capacity_weighted_anharmonic_linewidth_percent_of_frequency": 4.9, "cubic_forces_at_classical_thermal_displacements_percent_of_harmonic": 24, "four_phonon_percent_of_heat_carrying_phonons_scattering": 22, "tunnelling_percent_of_conductivity": 30}, "structure": {"cell": {"a": 7.184, "b": 9.58, "c": 6.533}, "sites": [["Ce", "4c", 0.0964, 0.25, 0.4659], ["Sc", "4a", 0, 0, 0], ["S", "4c", 0.4636, 0.25, 0.6245], ["S", "8d", 0.188, 0.5605, 0.6796]], "relaxed_in": "r²SCAN", "starting_structure": "a calculated one from the Materials Project"}, "ground_state": {"method": "r²SCAN", "program": "dft", "energy_above_hull_meV_per_atom": 0, "magnetic_order": "antiferromagnetic", "kind_of_order_is_decided_in_this_method": false}, "notes_on_the_results": {"notes": ["The conductivity would be 23% higher without four-phonon scattering, and unchanged in the relaxation-time approximation.", "Our own correction for the longest sound waves, which phono3py's mesh samples poorly, gives 11% of the conductivity.", "The grains' walls are taken to scatter every phonon. The conductivity in grains includes 0.36 W/(m K) of tunnelling, which was calculated again with the walls' scattering added to the modes' widths. The values by axis within one grain include tunnelling.", "Tunnelling isn't calculated again for the mean values without four-phonon scattering and with one isotope of each element, but is held at 0.36 W/(m K).", "By the fitted force constants, the lowest optical mode at Γ is 50 cm⁻¹, with 63% of its kinetic energy on Ce, 26% on S (25% on S2) and 10% on Sc; and the lowest mode of the waves that double the cell, at q = (0, 1/2, 0), is 40 cm⁻¹, moving the atoms mostly along c, with 59% of its kinetic energy on Ce, 29% on S (21% on S2) and 13% on Sc. A mode can be low because its atoms are heavy, so these shares needn't show which atom is held most loosely.", "At 600 K its phonons are strongly damped. Heat then also shifts their frequencies, which is left out, and can change the value by a third or more.", "The fitted force constants give no imaginary phonon.", "Its stability wasn't tested further by a spectrum from frozen waves.", "The remaining notes are on the crystal's structure and ground state.", "The magnetic order is undecided, since the lowest states are too close to rank with confidence.", "The gap depends on the order: in r²SCAN and on the same k-points, another state, with a net moment of 0.5 μB per formula unit, has a gap that is 0.12 eV narrower.", "Beside the open 4f shell of trivalent Ce, the gap in r²SCAN usually opens at the 4f levels, and one of this size was typically a third of HSE06's in our tests."]}, "run_times": {"this_property": ["Drawing of randomly displaced supercells: 2 s on 4 vCPUs (AMD EPYC).", "r²SCAN single point, 74 runs (spin-polarised): from 43 s (80 atoms, 4 k-points) to 8.4 min (100 atoms, 12 k-points) on 16 vCPUs, summing to 2.8 h.", "PBEsol+U single point, 4 runs (20 atoms, spin-polarised): from 43 s (18 k-points, light settings) to 2.4 min (24 k-points) on 4 vCPUs (AMD EPYC), summing to 5.4 min.", "PBEsol+U single point (20 atoms, 96 k-points, spin-polarised): 52 s on 16 vCPUs (AMD EPYC).", "PBEsol+U search for the lowest filling of the orbitals, 2 runs (20 atoms, 8 k-points, spin-polarised, light settings): 31 to 65 s each on 4 vCPUs (AMD EPYC).", "PBEsol+U relaxation (20 atoms, 24 k-points, spin-polarised, 6 steps): 2.1 min on 16 vCPUs (AMD EPYC).", "PBEsol+U single point with band energies, 2 runs (20 atoms, 96 k-points, spin-polarised): 71 s (bands at 21 k-points) and 88 s (bands at 57 k-points) on 16 vCPUs (AMD EPYC).", "PBEsol+U DFPT permittivity and Born charges with their ground state (20 atoms, 36 k-points, 384-point k-mesh for the field's response in a reduced basis, spin-polarised): 7.1 min on 16 vCPUs (AMD EPYC).", "phono3py and FourPhonon, phonon Boltzmann transport with three-phonon scattering and randomly sampled four-phonon processes, after a fit of force constants to given forces (20 atoms, 315 three-phonon q-points): 7.2 min on 16 vCPUs (AMD EPYC).", "Together these used 50 vCPU-hours."]}}